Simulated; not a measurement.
{"formula": "BaSbAsO6", "space_group": "P312", "property": "refractive index and optical absorption", "method": {"name": "r²SCAN by independent particles, moved to HSE06's gap, without excitons, local fields, phonons or spin–orbit coupling", "program": "dft", "known_error": "In our tests on 54 crystals with direct gaps over 1.2 eV, it missed the refractive index measured below the gap by 3% on average, while Abbe numbers were about a quarter too high, and absorption near the edge was often only half the measured."}, "notes": ["If p, d or f levels of Sb form a band edge, spin–orbit coupling mixes them, which can brighten a weak or forbidden transition, though not one that parity forbids, and can shrink the spread between polarisations.", "The remaining notes are on the crystal's structure and ground state.", "The gap in r²SCAN is typically 20 to 30% too narrow, by our tests."], "structure": {"cell": {"a": 5.118, "c": 5.831}, "sites": [["Ba", "1a", 0, 0, 0], ["Sb", "1d", "1/3", "2/3", 0.5], ["As", "1f", "2/3", "1/3", 0.5], ["O", "6l", 0.3955, 0.0203, 0.3153]], "relaxed_in": "r²SCAN", "starting_structure": "a calculated one from the Alexandria database"}, "values": {"refractive_index_at_long_wavelengths": 1.8, "electronic_permittivity": 3.23, "refractive_index_at_589_nm": 1.82, "refractive_index_at_589_nm_by_polarisation": {"across c": 1.83, "along c": 1.8}, "birefringence_at_long_wavelengths": 0.029, "birefringence_at_589_nm": 0.032, "abbe_number": 48, "onset_of_direct_absorption_at_1_per_μm_eV": 5.56, "onset_above_band_gap_eV": 0.57, "onset_of_direct_absorption_at_10_per_μm_eV": 5.89, "direct_absorption_at_589_nm_per_μm": 0, "efficiency_of_an_ideal_solar_cell_0.5_μm_thick_by_direct_absorption_percent": 0.0}, "ground_state": {"method": "r²SCAN", "program": "dft", "energy_above_hull_meV_per_atom": 17, "magnetic_order": "none"}, "notes_on_the_results": {"notes": ["Every transition is moved up by 1.08 eV, which makes the least direct gap 5.12 eV, as in HSE06. The band gap in HSE06 is 4.99 eV, and without phonons nothing is absorbed between the two.", "The transition across r²SCAN's least direct gap, at Γ, is weak: its Kane energy 2|p|²/m is 0.07 eV, as a mean over polarisations (0.10 across c and 0.00 along c). That is summed over the 2 transitions within about 0.03 eV of the lowest. The first transition at that point whose mean Kane energy is 1 eV or more lies 0.47 eV higher.", "Direct absorption that is under 1 per μm, but can still matter in a thick piece, begins at the least direct gap of 5.12 eV.", "Some polarisation reaches 1 per μm at 5.52 eV, and at 5.64 eV all of them do, a spread of 0.12 eV. By axis, it is first reached at 5.52 eV across c and 5.64 eV along c.", "Up to 12 eV, the mean ε₂, smoothed, has peaks of 2.2 at 6.9 eV, 1.7 at 8.5 eV, 4.1 at 9.7 eV and 4.7 at 11.4 eV.", "The onsets share the error of HSE06's gap. In our tests on crystals other than halides to which it gave 4 to 6 eV, HSE06 missed 14 measured band gaps by 0.4 eV on average, nearly always too narrow, and 28 edges of absorption by as much, either way."]}, "run_times": {"this_property": ["HSE06 single point with band energies (9 atoms, 4×4×4 k-mesh, bands at 2 k-points): 21 s on 16 vCPUs (AMD EPYC).", "r²SCAN single point with independent-particle optics, 2 runs (9 atoms, 150 k-points): 13 s (1 k-point for the optics, 22 empty bands) and 11 min (34 empty bands) on 4 vCPUs (AMD EPYC).", "Together these used 51 vCPU-minutes."]}}